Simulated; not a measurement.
{"formula": "RhPd3Pt2", "space_group": "P4/mmm", "property": "electric field gradients and quadrupole couplings", "method": {"name": "r²SCAN", "program": "our DFT code", "known_error": "These runs use our DFT code's usual PAW data, as the ground state did."}, "notes": ["The gradients are for atoms at rest. Vzz is the tensor's principal value of largest size. A coupling is the size of eQVzz/h, for the isotope's tabulated quadrupole moment Q (Stone, IAEA, INDC(NDS)-0833, 2021). A site's number counts its element's sites in the structure's order.", "Spin–orbit coupling is left out, which can move the gradients at and beside Pt. In our tests it moved some heavy elements' by next to nothing, and Bi's in Bi₂Se₃ by over half.", "We haven't compared a gradient at Pt with measurement, so the known error doesn't cover it.", "The gradients are those of the magnetic state, whose order, uneven filling of the orbitals or slight distortion can give a site a gradient or an asymmetry that the structure's symmetry forbids. Where it makes a site's atoms differ, the largest is given. An NQR line leaves out the hyperfine field of that order, which would split it.", "The remaining notes are on the crystal's structure and ground state.", "The magnetic orders were compared without spin–orbit coupling, which is strong on Rh, and can change which is lowest.", "r²SCAN can give a metal moments that are too large, or that the real one lacks, and can choose the wrong order."], "caution": "Some of these results are doubtful; see the notes after them.", "values": {"sites": {"Rh": {"Vzz_1e21_V_per_m2": -2.18, "asymmetry": 0.0}, "Pd1": {"Vzz_1e21_V_per_m2": 1.17, "asymmetry": 0.0, "isotope": "105Pd", "quadrupole_coupling_size_MHz": 18.7, "highest_NQR_line_MHz": 5.62}, "Pd2": {"Vzz_1e21_V_per_m2": 0.53, "asymmetry": 0.0, "isotope": "105Pd", "quadrupole_coupling_size_MHz": 8.53, "highest_NQR_line_MHz": 2.56}, "Pt": {"Vzz_1e21_V_per_m2": -0.65, "asymmetry": 0.0, "Vzz_axis": "along c"}}}, "structure": {"cell": {"a": 2.745, "c": 11.883}, "sites": [["Rh", "1a", 0, 0, 0], ["Pd", "1d", 0.5, 0.5, 0.5], ["Pd", "2h", 0.5, 0.5, 0.162], ["Pt", "2g", 0, 0, 0.332]], "relaxed_in": "r²SCAN", "starting_structure": "a calculated one from the Alexandria database"}, "ground_state": {"method": "r²SCAN", "program": "our DFT code", "energy_above_hull_meV_per_atom": 39, "magnetic_order": "ferromagnetic"}, "notes_on_the_results": {"notes": ["By Löwdin's projections in our DFT code, Pt's d orbitals hold 8.98 electrons, and dxy + dx²−y² − (dxz + dyz)/2 − dz² is −0.08, with z along the axis of Vzz. These counts move charge from anions to cations, so they compare only between sites with like neighbours, and to about 0.03 electron. A positive imbalance makes Vzz more positive, but uneven p orbitals, which aren't counted, often outweigh it.", "The gradient at Pd1, Pd2 and Pt is what is left of large parts that cancel. In our repeats of gradients over 0.3 × 10²¹ V/m² that passed our other checks, our DFT code's and VASP's sizes differed by over a quarter at 3 of 36 sites of Pd.", "At Rh, Pd1 and Pd2, a coarser mesh of k-points may change the gradient by up to a quarter, or by 0.04 × 10²¹ V/m² where it is small."]}, "run_times": {"this_property": ["Our DFT code, r²SCAN single point with electric field gradients (6 atoms, 4,410 k-points, spin-polarised): 37 s on 16 vCPUs (Intel Xeon).", "Our DFT code, r²SCAN single point with electric field gradients on a coarser k-mesh as a check (6 atoms, 2,048 k-points, spin-polarised): 1.9 min on 4 vCPUs (Intel Xeon).", "Our DFT code, r²SCAN single point (6 atoms, 1,296 k-points, spin-polarised): 89 s on 4 vCPUs (AMD EPYC).", "Together these used 23 vCPU-minutes."]}}